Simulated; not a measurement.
{"formula": "CrAu8Ga2", "space_group": "C2/m", "property": "magnetocrystalline anisotropy and orbital moments", "method": {"name": "r²SCAN with spin–orbit coupling, in the projected form, by second variation, summed by tetrahedra", "program": "dft", "known_error": "On 20 ferromagnetic metals in our tests, given their measured structures and orders, it had the measured easy direction for 16 and the anisotropy constant within a factor of two for 10, but another order can reverse its sign. r²SCAN has no unique form for spins that can tilt. On 60 random magnets with small cells, in the DFT code but with smearing, older PAW data and coarser k-meshes, the spin–orbit part in its multicollinear form, which we trust less, differed from the projected form's by a median of 21%, and had the other sign for 6. In the projected form, second variation came within 10% of self-consistent runs for 56 of the 58 of those that had both."}, "notes": ["These values belong to the calculated collinear order, which may well not be the real one, and another order would have others.", "The anisotropy field is 2K/M, the magnetic hardness is √(K/μ₀M²), and the bound on the energy product is for a coercivity as large as that field.", "With so heavy an element, second variation can be a third off a self-consistent result.", "The anisotropy is for 0 K, and includes the dipolar energy. We haven't tested the orbital moments against measurements.", "An element's sites are numbered as they come in the structure.", "The remaining notes are on the crystal's structure and ground state.", "r²SCAN puts the magnetic metals Cr, Fe and Co too low in energy beside many of their compounds, so one that has been made can seem unstable, most of all where that element is among its competing phases.", "r²SCAN can give a metal moments that are too large, or that the real one lacks, and can choose the wrong order."], "caution": "The crystal's structure or ground state is in some doubt; see the notes after the results.", "values": {"anisotropy_constant_MJ_per_m3": 0.17, "anisotropy_energy_meV_per_magnetic_atom": 0.2, "easy_axis": "b", "hard_axis": "[0.15 0 1]", "direction_is_clear_of_the_k_point_error": true, "anisotropy_field_T": 1.6, "magnetic_hardness_parameter": 1.77, "bound_on_the_energy_product_kJ_per_m3": 13, "spin_magnetisation_T": 0.26, "orbital_moments_μB": {"spins along b": {"Cr": -0.02, "Au1": -0.001, "Au2": 0.002, "Au3": 0.005, "Au4": 0.007}, "spins along [1 0 0.04]": {"Cr": -0.027, "Au1": 0.003, "Au2": 0.005, "Au3": 0.004, "Au4": 0.005}}}, "structure": {"cell": {"a": 14.99, "b": 3.917, "c": 6.92, "beta": 110.04}, "sites": [["Cr", "2a", 0, 0, 0], ["Au", "4i", 0.1215, 0, 0.4439], ["Au", "4i", 0.1668, 0, 0.8817], ["Au", "4i", 0.3564, 0, 0.8377], ["Au", "4i", 0.4768, 0, 0.2828], ["Ga", "4i", 0.2798, 0, 0.3192]], "relaxed_in": "r²SCAN", "starting_structure": "a calculated one from the Alexandria database"}, "ground_state": {"method": "r²SCAN", "program": "dft", "energy_above_hull_meV_per_atom": 48, "magnetic_order": "ferromagnetic", "kind_of_order_is_decided_in_this_method": false}, "notes_on_the_results": {"notes": ["Spin–orbit coupling is added to the collinear state by second variation. In r²SCAN the spin moments within atomic spheres are Cr 3.80, Au4 0.04 μB.", "The easiest direction is b. Spins along [1 0 0.04] cost 0.199 meV per magnetic atom more, and along [0.15 0 1], the hardest, 0.608. The barrier between the first two is K = 0.167 MJ/m³, to within about 0.039 from the k-points and how they are summed.", "In meV per magnetic atom, the energy along [1 0 0.04] less that along b is made of +0.182 from spin–orbit coupling in second variation with smearing, −0.021 from removing the smearing and +0.039 from the dipolar fields between the atoms (without a sample's shape). Half the change in each element's spin–orbit energy is Cr −0.094, Au +0.277, Ga −0.021. That splits what two elements cause together equally between them, and would add up to the first part if second order were exact.", "Orbital moments are means over a site's atoms, projected on orthogonalised (Löwdin) atomic orbitals, in second variation, and positive where parallel to the atom's spin.", "The dipolar part is summed over the spin density of the run without spin–orbit coupling. It leaves out each atom's field on itself, taking an atom to be all the points that lie nearest to it.", "In its projected form, r²SCAN sees the spin density only along the direction that is being tested, so a tilt of the spins away from that direction has no exchange field.", "The finest k-mesh has 6,075 points. The directions' energies are summed on it by tetrahedra, which have no smearing but converge more slowly with the k-mesh. The density, the spin and orbital moments and the elements' shares have a Gaussian smearing of 0.1 eV. The PAW data and the cutoff, of 528 eV, are the defaults of the DFT code.", "The remaining notes are on the crystal's structure and ground state.", "The crystal's relaxation moved far from the starting structure.", "Started from a learned potential's guess instead, DFT relaxes the crystal into another form, with space group Immm and 17.42 Å³ per atom, which is 4 meV per atom lower."]}, "run_times": {"this_property": ["r²SCAN single point (11 atoms, 225 k-points, spin-polarised): 24 s on 8 vCPUs (Intel Xeon).", "NumPy and SciPy, dipolar sum over the spin density: 4 s on 8 vCPUs (Intel Xeon).", "r²SCAN single point with force-theorem magnetic anisotropy, continued from the converged state, 2 runs (11 atoms, 225 k-points, spin-polarised): 5.5 min (1,800-point k-mesh for the non-self-consistent bands) and 14 min (6,075-point k-mesh for the non-self-consistent bands) on 8 vCPUs (Intel Xeon).", "Together these used 2.7 vCPU-hours."]}}